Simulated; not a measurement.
{"formula": "BaSr2Au8Sn3", "space_group": "C2/m", "property": "orbital make-up of the electronic states", "method": {"name": "r²SCAN, with Löwdin's projections of the states", "program": "our DFT code", "known_error": "In our tests on 61 crystals, our DFT code and VASP agreed within 0.05 eV on a centre and 1 point on a share nine times in ten, but another choice of orbitals often changes a share by 10 to 60% of itself, and typically moves a centre by 0.1 eV, or by 0.3 for an early metal's d and 0.7 for a metal's p."}, "notes": ["Our DFT code projects the states on free atoms' orbitals, made orthogonal by Löwdin's method, and our own script averages over energy, so counts and shares are approximate.", "A shell's centre is the mean energy of the middle 80% of its filled states, over all its element's atoms, and its marks are the means around their 10% and 90% points. Its count includes its share of the bonds, so a formally empty shell has one too.", "Energies are from the Fermi level, and states are counted down to −12 eV, or −17 for Ba 5p, Sn 5s and Sn 5p. A shell may have gaps between its marks, so its centre is a mean and needn't be a level. Weight in a distant band can pull a mark far out, and the centre too.", "Densities of states are of both spins, and are converged to about 5%, except beside narrow peaks and in dips. Those at the Fermi level are averaged over about 0.1 eV, so beside a steep edge they take in its tail.", "The rest of the states lies in shells that aren't named, such as most elements' outer s, or in no orbital, as between the atoms. Most metals' empty p shells aren't projected on, so their neighbours' counts and shares take in part of that weight.", "The empty d shells of Ba and Sr are projected on for the shares, and not for the counts.", "The d shells of Ba and Sr are wide enough to take in part of the neighbours' states, so their weight at the Fermi level can be too high.", "These states are calculated without spin–orbit coupling, which would split Au 5d, Ba 5p and Sn 5p."], "values": {"filled_shells": {"Ba 5p": {"electrons_per_atom": 6.0, "centre_eV": -13.77, "lower_mark_eV": -13.8, "upper_mark_eV": -13.2}, "Au 5d": {"electrons_per_atom": 9.7, "centre_eV": -4.57, "lower_mark_eV": -5.8, "upper_mark_eV": -3.2}, "Sn 5s": {"electrons_per_atom": 1.7, "centre_eV": -7.46, "lower_mark_eV": -9.5, "upper_mark_eV": -1.8}, "Sn 5p": {"electrons_per_atom": 3.1, "centre_eV": -3.18, "lower_mark_eV": -6.3, "upper_mark_eV": -0.4}}, "states_at_the_fermi_level_per_eV_per_atom": 0.37, "mean_states_per_eV_per_atom_in_ranges_from_the_fermi_level": {"−1.5 to 0 eV": 0.37, "−0.3 to 0 eV": 0.38, "0 to 0.3 eV": 0.35, "0 to 1.5 eV": 0.37}, "shares_at_the_fermi_level_percent": {"Sn 5p": 34, "Sr 4d": 15, "Au 5d": 13, "Ba 5d": 8, "Sn 5s": 4, "the rest": 25}, "states_at_the_fermi_level_per_eV_per_atom_of_its_element": {"Ba 5d": 0.44, "Sr 4d": 0.38, "Au 5d": 0.087, "Sn 5s": 0.073, "Sn 5p": 0.6}}, "structure": {"cell": {"a": 17.495, "b": 4.671, "c": 9.784, "beta": 122.92}, "sites": [["Ba", "2a", 0, 0, 0], ["Sr", "4i", 0.3002, 0, 0.3411], ["Au", "4i", 0.1215, 0, 0.3949], ["Au", "4i", 0.1373, 0, 0.8376], ["Au", "4i", 0.3497, 0, 0.7273], ["Au", "4i", 0.4912, 0, 0.3031], ["Sn", "2c", 0, 0, 0.5], ["Sn", "4i", 0.3259, 0, 0.9821]], "relaxed_in": "r²SCAN", "starting_structure": "a calculated one, made by putting other elements into a structure from the Materials Project or the Crystallography Open Database and relaxing it with the learned potential PET-OMat"}, "ground_state": {"method": "r²SCAN", "program": "our DFT code", "energy_above_hull_meV_per_atom": 19, "magnetic_order": "none"}, "notes_on_the_results": {"notes": ["Within 1.5 eV of the Fermi level the density of states, per eV and atom and averaged over about 0.1 eV, is highest (0.48) at +1.20 eV. Within 1.5 eV of the Fermi level it is lowest (0.28) at the lower end of that range."]}, "run_times": {"this_property": ["Our DFT code, r²SCAN single point with density of states, 2 runs (14 atoms, 9×9×9 k-mesh, 16×16×16 k-mesh for the density of states): 8.2 to 8.6 min each on 16 vCPUs (Intel Xeon).", "Of these, the runs added for the analysis of the shells (methods run: r²SCAN) used 2.3 vCPU-hours.", "Of these, the runs added for the analysis of the Fermi level (methods run: r²SCAN) used 2.2 vCPU-hours.", "A calculation may also rest on runs that weren't added for it."]}}